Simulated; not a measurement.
{"formula": "Ba4LaBi3O12", "space_group": "Im-3m", "property": "orbital make-up of the electronic states", "method": {"name": "r²SCAN, with Löwdin's projections of the states", "program": "our DFT code", "known_error": "In our tests on 61 crystals, our DFT code and VASP agreed within 0.05 eV on a centre and 1 point on a share nine times in ten, but another choice of orbitals often changes a share by 10 to 60% of itself, and typically moves a centre by 0.1 eV, or by 0.3 for an early metal's d and 0.7 for a metal's p."}, "notes": ["Our DFT code projects the states on free atoms' orbitals, made orthogonal by Löwdin's method, and our own script averages over energy, so counts and shares are approximate.", "A shell's centre is the mean energy of the middle 80% of its filled states, over all its element's atoms, and its marks are the means around their 10% and 90% points. Its count includes its share of the bonds, so a formally empty shell has one too.", "What a shell has below the lowest energy that is counted, as in the 2s bands of N, O and F, is left out, so its count can be short.", "Energies are from the Fermi level, and states are counted down to −12 eV, or −17 for Ba 5p and Bi 6s. A shell may have gaps between its marks, so its centre is a mean and needn't be a level. Weight in a distant band can pull a mark far out, and the centre too.", "Densities of states are of both spins, and are converged to about 5%, except beside narrow peaks and in dips. Those at the Fermi level are averaged over about 0.1 eV, so beside a steep edge they take in its tail.", "The rest of the states lies in shells that aren't named, such as most elements' outer s, or in no orbital, as between the atoms. Most metals' empty p shells aren't projected on, so their neighbours' counts and shares take in part of that weight.", "The empty d shell of Ba is projected on for the shares, and not for the counts.", "The d shells of Ba and La are wide enough to take in part of the neighbours' states, so their weight in the filled states and at the Fermi level can be too high.", "The f shell of La is empty in the free atom, so its count is mixed in from other states, and its weight in the filled states and at the Fermi level depends much on the projection.", "These states are calculated without spin–orbit coupling, which would split Ba 5p and Bi 6p."], "caution": "The crystal's structure or ground state is in some doubt; see the notes after the results.", "values": {"filled_shells": {"Ba 5p": {"electrons_per_atom": 5.9, "centre_eV": -12.97, "lower_mark_eV": -13.1, "upper_mark_eV": -12.9}, "La 5d": {"electrons_per_atom": 1.4, "centre_eV": -3.91, "lower_mark_eV": -5.5, "upper_mark_eV": -2.5}, "La 4f": {"electrons_per_atom": 0.3, "centre_eV": -2.94, "lower_mark_eV": -4.6, "upper_mark_eV": -1.1}, "Bi 6s": {"electrons_per_atom": 1.3, "centre_eV": -9.29, "lower_mark_eV": -11.5, "upper_mark_eV": -1.6}, "Bi 6p": {"electrons_per_atom": 1.2, "centre_eV": -5.12, "lower_mark_eV": -6.5, "upper_mark_eV": -3.4}, "O 2p": {"electrons_per_atom": 5.0, "centre_eV": -3.21, "lower_mark_eV": -5.4, "upper_mark_eV": -2.2}}, "states_at_the_fermi_level_per_eV_per_atom": 0.18, "mean_states_per_eV_per_atom_in_ranges_from_the_fermi_level": {"−1.5 to 0 eV": 0.067, "−0.3 to 0 eV": 0.22, "0 to 0.3 eV": 0.17, "0 to 1.5 eV": 0.085}, "shares_at_the_fermi_level_percent": {"O 2p": 57, "Bi 6s": 25, "Bi 6p": 5, "La 5d": 3, "La 4f": 2, "the rest": 8}, "states_at_the_fermi_level_per_eV_per_atom_of_its_element": {"Ba 5d": 0.002, "La 5d": 0.12, "La 4f": 0.064, "Bi 6s": 0.3, "Bi 6p": 0.056, "O 2p": 0.17}}, "structure": {"cell": {"a": 8.804}, "sites": [["Ba", "8c", 0.25, 0.25, 0.25], ["La", "2a", 0, 0, 0], ["Bi", "6b", 0, 0.5, 0.5], ["O", "12d", 0.25, 0, 0.5], ["O", "12e", 0.2606, 0, 0]], "relaxed_in": "r²SCAN", "starting_structure": "a calculated one from the Alexandria database"}, "ground_state": {"method": "r²SCAN", "program": "our DFT code", "energy_above_hull_meV_per_atom": 68, "magnetic_order": "none"}, "notes_on_the_results": {"notes": ["Within 1.5 eV of the Fermi level the density of states, per eV and atom and averaged over about 0.1 eV, is highest (0.24) at −0.15 eV. It stays above half of that from −0.38 to +0.38 eV. Unaveraged, it is under 0.002, as in a gap or a very light band, from about −1.92 to −1.02 eV.", "The remaining notes are on the crystal's structure and ground state.", "The ground state's Fermi level lies about 1.1 eV above a gap of about 0.8 eV, with 2 electrons between them for every 20 atoms.", "By the formula's charges, its Bi has a partly filled s shell, so in the real crystal those ions may split into two valences and open a gap. In our tests BaBiO₃, SrBiO₃ and BiO₂ were metals with one Bi site, but had gaps in lower forms with two."]}, "run_times": {"this_property": ["Our DFT code, r²SCAN single point with density of states, 2 runs (20 atoms, 6×6×6 k-mesh, 11×11×11 k-mesh for the density of states): 36 to 40 s each on 16 vCPUs (Intel Xeon).", "Of these, the runs added for the analysis of the shells (methods run: r²SCAN) used 9.6 vCPU-minutes.", "Of these, the runs added for the analysis of the Fermi level (methods run: r²SCAN) used 11 vCPU-minutes.", "A calculation may also rest on runs that weren't added for it."]}}